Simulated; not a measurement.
{"material": "amorphous SiO₂/largely crystalline HfO₂ with an oxide layer of 50% Lu and 50% Tl", "family": "dipole layers between amorphous silica and largely crystalline hafnia", "design": {"dopant": "Tl", "codopant": "Lu", "share": 50}, "added_cations_1e14_per_cm2": {"Lu": 3.63, "Tl": 3.63}, "method": "Learned potentials made this structure. NEP89 quenched the two films, and PET-MAD relaxed them, and then, with every mass set to 25 u, melted the middle of the stack at 5000 K, held it at 3200 K for 4.5 ps, cooled it to 1400 K in 9 ps and then to 100 K, and relaxed it. r²SCAN at 500 eV (PAW, Γ point, dipole correction) then relaxed it for up to 12 steps, towards 0.12 eV/Å. Atoms tagged 0 stayed where the potentials put them, and those tagged 2 moved as one body. The undoped stacks' and crystalline oxides' values were calculated beforehand in the DFT code, with the same PAW files. A threshold shift is the vacuum step of a blank, which is the same stack with a layer of HfO₂, less this stack's.", "check_against_measurements": "This method missed its check: for six elements, differences between mean shifts were 0.32 V off, where 0.25 was allowed and predicting no change gives 0.44. That supports a large change's direction, and not its size. The other quantities are unchecked. No measured shift was compared for Lu. No measured shift was compared for Tl.", "limits": "There is no silicon channel, gate metal or fixed charge, and the layer was put at the interface by hand. The potentials have no explicit long-range electrostatics. PET-MAD's energies favour large dipoles more than r²SCAN's do, so it probably exaggerates differences between layers. The slab's free faces can set its gap. The melt's height is fixed by an assumed volume for each oxide, which the added thickness mostly repeats.", "note": "This is one small glass. Its step scatters from glass to glass by 0.6 to 1.2 V, depending on the layer, so only the mean of many is a prediction. A state's shares are as the DFT code divides it among the atoms, and another division would give other shares.", "zero_of_the_shifts": "The blank only adds HfO₂ to HfO₂, which should shift nothing, yet its vacuum step lies 0.26 ± 0.05 V from that of the stack with no layer, for an unknown cause. So the zero of these shifts is unsure by about that much, and those from the blank were mostly more negative than the measured ones.", "threshold_shift_of_all_cells_V": {"mean": -0.734, "standard_error": 0.084, "cells": 125, "mean_from_the_stack_with_no_layer": -0.454}, "r2SCAN": {"vacuum_step_hafnia_less_silica_eV": -0.696, "slab_gap_eV": 3.505, "highest_filled_state_shares": {"O": 0.95, "Si": 0.0, "Hf": 0.05, "Tl": 0.0, "Lu": 0.0}, "lowest_empty_state_shares": {"O": 0.37, "Si": 0.0, "Hf": 0.16, "Tl": 0.45, "Lu": 0.01}, "threshold_shift_V": -0.078, "largest_force_left_eV_per_angstrom": 0.078, "dopants": {"Lu": {"effective_coordination_number": 5.89, "oxygen_bond_angstrom": 2.223, "share_of_its_oxygens_on_Si": 0.23, "share_of_its_oxygens_on_Hf": 0.82}, "Tl": {"effective_coordination_number": 5.76, "oxygen_bond_angstrom": 2.836, "share_of_its_oxygens_on_Si": 0.36, "share_of_its_oxygens_on_Hf": 0.72}}, "Si_O_Si_bridges": 44, "oxygens_on_one_Si": 8, "O_O_bonds": 0}, "structure_from_the_learned_potentials": {"cell_angstrom": [10.5, 10.5, 29.0], "elements": "O O O O O O Si O O O O Si O Si O O O O O O Si Si O O O Si O O Si Si O O Si O O O Si Si O O O Si O Si O Si O O O O O Si Si Si O O Si Si O Si O Si O Si O O O Si O O O Si O O O Hf O O O Hf Hf Hf O O O Hf Hf O O O O O O O O O O O Hf O O Hf O Hf O Hf O O Hf Hf O O Hf O O Hf Hf Hf O O O O O Hf Hf Hf O O O O O O Hf O O O Hf Hf O O Hf Hf O O O Tl Tl O Lu Lu Lu Lu O O O Tl O O Tl O", "tags": "1000110101101101010001000110101111010011010010111001100011011011001000101211222212112122121222211111122121122121211221122221211112122112111222121111111111111111", "positions_angstrom": [[6.525, 7.821, 13.144], [0.661, 9.747, 8.257], [6.392, 0.08, 5.992], [7.056, 6.276, 7.882], [8.548, 0.797, 12.226], [6.569, 4.407, 9.727], [3.548, 4.322, 8.504], [9.015, 7.448, 12.238], [1.014, 5.761, 5.634], [1.909, 9.129, 10.547], [7.245, 5.529, 12.016], [2.032, 4.522, 5.933], [3.439, 7.099, 11.611], [6.24, 9.236, 9.978], [0.21, 8.219, 6.139], [8.945, 2.203, 9.588], [8.786, 9.761, 6.982], [3.398, 5.354, 9.728], [6.623, 9.384, 8.407], [3.448, 2.837, 9.152], [7.683, 5.137, 8.813], [3.381, 8.679, 11.173], [4.848, 4.446, 7.535], [6.923, 8.059, 6.057], [3.56, 4.6, 5.282], [10.405, 5.677, 9.536], [4.858, 4.665, 11.746], [0.083, 6.417, 8.046], [1.542, 10.325, 9.493], [8.781, 2.547, 8.007], [7.057, 7.966, 10.598], [2.419, 4.768, 12.272], [10.416, 2.566, 10.26], [3.537, 9.558, 12.522], [0.452, 0.403, 5.879], [0.056, 5.492, 13.197], [10.4, 6.648, 6.436], [6.131, 1.59, 6.56], [0.362, 4.074, 9.706], [0.868, 7.87, 13.357], [1.228, 3.154, 5.484], [1.456, 4.724, 13.586], [7.602, 1.926, 7.119], [0.953, 1.858, 6.445], [0.543, 6.537, 10.788], [5.069, 4.354, 5.928], [8.806, 5.749, 9.806], [4.656, 8.902, 10.193], [6.123, 0.686, 13.238], [2.431, 1.623, 7.055], [10.278, 2.245, 7.5], [9.853, 1.473, 12.918], [6.986, 1.124, 11.956], [3.51, 1.493, 8.247], [5.62, 2.829, 5.608], [5.017, 1.381, 7.713], [7.43, 7.184, 12.009], [6.405, 4.319, 11.348], [8.871, 6.285, 5.949], [3.526, 5.514, 11.338], [0.891, 1.252, 9.999], [7.275, 6.494, 6.291], [6.716, 2.765, 11.75], [0.014, 6.903, 12.317], [2.263, 4.556, 7.545], [8.531, 4.134, 7.875], [6.539, 0.192, 10.68], [10.399, 9.663, 6.812], [6.222, 5.468, 5.536], [3.064, 0.186, 9.056], [10.266, 2.672, 11.859], [7.186, 9.444, 6.872], [7.641, 1.373, 19.983], [4.035, 10.287, 23.706], [0.575, 0.488, 13.208], [9.435, 2.117, 19.342], [9.271, 2.64, 21.705], [7.531, 7.847, 23.661], [7.537, 10.29, 23.709], [5.782, 3.888, 23.289], [0.536, 7.172, 15.368], [7.534, 1.23, 22.184], [2.783, 4.079, 18.586], [3.688, 6.401, 17.384], [4.032, 2.594, 23.656], [0.314, 2.298, 15.671], [4.037, 6.474, 22.183], [9.284, 0.11, 21.895], [8.923, 6.527, 18.008], [4.031, 5.038, 23.714], [0.613, 1.14, 20.022], [2.277, 2.634, 21.704], [0.537, 5.034, 23.718], [9.279, 7.888, 21.703], [5.786, 0.111, 21.892], [6.138, 6.989, 17.564], [1.681, 0.898, 15.767], [3.704, 3.411, 15.868], [10.264, 5.0, 18.327], [0.912, 8.989, 16.001], [0.333, 6.416, 19.918], [5.786, 9.139, 23.281], [5.78, 2.638, 21.701], [7.78, 7.872, 16.77], [7.532, 5.039, 23.718], [9.303, 7.84, 19.542], [5.47, 1.533, 17.458], [0.527, 2.592, 23.659], [9.281, 3.889, 23.293], [5.791, 6.106, 19.324], [5.786, 5.358, 21.899], [3.991, 1.569, 20.128], [7.534, 6.478, 22.189], [4.038, 6.641, 20.059], [4.032, 0.319, 14.984], [2.288, 9.136, 23.281], [0.538, 6.472, 22.186], [2.626, 4.838, 16.751], [1.079, 6.371, 17.282], [2.293, 7.883, 21.697], [7.526, 2.596, 23.661], [4.041, 7.845, 23.654], [9.285, 5.362, 21.906], [3.762, 1.55, 16.469], [4.034, 1.225, 22.181], [1.139, 10.257, 17.644], [0.502, 8.884, 18.98], [7.517, 6.748, 20.124], [0.649, 3.933, 16.769], [0.542, 7.842, 23.653], [2.479, 1.246, 18.053], [2.286, 5.356, 21.896], [9.285, 9.141, 23.286], [10.124, 1.213, 17.489], [3.042, 9.058, 17.885], [0.535, 10.283, 23.712], [4.383, 8.137, 16.703], [2.198, 2.508, 19.629], [8.289, 9.05, 18.243], [2.282, 0.108, 21.892], [0.533, 1.224, 22.186], [2.283, 3.888, 23.289], [8.74, 3.633, 18.192], [5.787, 7.887, 21.697], [9.34, 2.096, 14.363], [5.721, 9.502, 19.595], [7.339, 0.811, 15.819], [0.358, 3.609, 19.644], [5.282, 9.306, 13.868], [2.197, 7.364, 19.109], [5.81, 2.334, 19.419], [2.04, 9.805, 14.174], [3.599, 8.191, 14.974], [9.1, 7.252, 15.423], [6.198, 8.92, 15.921], [3.674, 2.03, 12.677], [1.322, 3.241, 14.157], [5.914, 4.292, 18.79], [6.898, 4.181, 16.481], [1.969, 5.65, 14.852]]}, "structure_after_r2SCAN": {"cell_angstrom": [10.5, 10.5, 29.0], "elements": "O O O O O O Si O O O O Si O Si O O O O O O Si Si O O O Si O O Si Si O O Si O O O Si Si O O O Si O Si O Si O O O O O Si Si Si O O Si Si O Si O Si O Si O O O Si O O O Si O O O Hf O O O Hf Hf Hf O O O Hf Hf O O O O O O O O O O O Hf O O Hf O Hf O Hf O O Hf Hf O O Hf O O Hf Hf Hf O O O O O Hf Hf Hf O O O O O O Hf O O O Hf Hf O O Hf Hf O O O Tl Tl O Lu Lu Lu Lu O O O Tl O O Tl O", "tags": "1000110101101101010001000110101111010011010010111001100011011011001000101211222212112122121222211111122121122121211221122221211112122112111222121111111111111111", "positions_angstrom": [[6.516, 7.801, 13.136], [0.661, 9.747, 8.257], [6.392, 0.08, 5.992], [7.056, 6.276, 7.882], [8.542, 0.773, 12.074], [6.561, 4.406, 9.713], [3.548, 4.322, 8.504], [8.999, 7.45, 12.176], [1.014, 5.761, 5.634], [1.894, 9.1, 10.506], [7.241, 5.52, 11.986], [2.032, 4.522, 5.933], [3.423, 7.085, 11.607], [6.199, 9.212, 9.962], [0.21, 8.219, 6.139], [8.939, 2.197, 9.578], [8.786, 9.761, 6.982], [3.414, 5.369, 9.708], [6.623, 9.384, 8.407], [3.448, 2.837, 9.152], [7.683, 5.137, 8.813], [3.364, 8.648, 11.121], [4.848, 4.446, 7.535], [6.923, 8.059, 6.057], [3.56, 4.6, 5.282], [10.401, 5.668, 9.518], [4.851, 4.665, 11.737], [0.083, 6.417, 8.046], [1.539, 10.324, 9.488], [8.781, 2.547, 8.007], [7.016, 7.949, 10.584], [2.388, 4.74, 12.206], [10.414, 2.569, 10.233], [3.538, 9.558, 12.44], [0.452, 0.403, 5.879], [0.01, 5.462, 13.112], [10.4, 6.648, 6.436], [6.131, 1.59, 6.56], [0.365, 4.07, 9.676], [0.848, 7.846, 13.286], [1.228, 3.154, 5.484], [1.408, 4.689, 13.506], [7.602, 1.926, 7.119], [0.953, 1.858, 6.445], [0.551, 6.538, 10.747], [5.069, 4.354, 5.928], [8.806, 5.742, 9.802], [4.619, 8.838, 10.109], [6.182, 0.674, 13.25], [2.431, 1.623, 7.055], [10.278, 2.245, 7.5], [9.815, 1.445, 12.821], [6.968, 1.111, 11.924], [3.51, 1.493, 8.247], [5.62, 2.829, 5.608], [5.017, 1.381, 7.713], [7.412, 7.173, 11.989], [6.393, 4.309, 11.333], [8.871, 6.285, 5.949], [3.518, 5.504, 11.323], [0.893, 1.256, 9.98], [7.275, 6.494, 6.291], [6.696, 2.753, 11.728], [-0.012, 6.888, 12.261], [2.263, 4.556, 7.545], [8.531, 4.134, 7.875], [6.438, 0.168, 10.682], [10.399, 9.663, 6.812], [6.222, 5.468, 5.536], [3.064, 0.186, 9.056], [10.244, 2.687, 11.824], [7.186, 9.444, 6.872], [7.529, 1.316, 19.825], [3.922, 10.225, 23.552], [0.538, 0.454, 13.07], [9.326, 2.069, 19.186], [9.159, 2.578, 21.55], [7.418, 7.785, 23.506], [7.424, 10.227, 23.554], [5.67, 3.826, 23.134], [0.482, 7.141, 15.292], [7.421, 1.167, 22.029], [2.659, 4.075, 18.49], [3.604, 6.364, 17.273], [3.92, 2.532, 23.501], [0.237, 2.247, 15.574], [3.925, 6.412, 22.028], [9.172, 0.048, 21.74], [8.838, 6.468, 17.865], [3.919, 4.975, 23.56], [0.513, 1.082, 19.86], [2.165, 2.572, 21.549], [0.425, 4.972, 23.564], [9.166, 7.826, 21.548], [5.674, 0.049, 21.737], [6.062, 6.896, 17.401], [1.607, 0.852, 15.651], [3.673, 3.394, 15.774], [10.173, 4.939, 18.195], [0.824, 8.962, 15.907], [0.229, 6.356, 19.786], [5.674, 9.077, 23.126], [5.667, 2.575, 21.546], [7.702, 7.796, 16.636], [7.42, 4.976, 23.564], [9.207, 7.773, 19.4], [5.36, 1.464, 17.338], [0.415, 2.53, 23.504], [9.168, 3.826, 23.138], [5.684, 6.05, 19.177], [5.673, 5.296, 21.744], [3.884, 1.517, 19.975], [7.421, 6.415, 22.034], [3.935, 6.582, 19.919], [3.942, 0.351, 14.809], [2.175, 9.074, 23.127], [0.425, 6.409, 22.032], [2.562, 4.798, 16.645], [1.002, 6.33, 17.179], [2.181, 7.821, 21.542], [7.414, 2.533, 23.507], [3.928, 7.782, 23.5], [9.173, 5.3, 21.752], [3.666, 1.524, 16.331], [3.921, 1.163, 22.026], [1.058, 10.216, 17.55], [0.402, 8.827, 18.857], [7.415, 6.676, 19.967], [0.585, 3.893, 16.644], [0.43, 7.78, 23.498], [2.377, 1.241, 17.91], [2.173, 5.294, 21.742], [9.172, 9.078, 23.132], [10.029, 1.162, 17.349], [2.952, 9.034, 17.768], [0.423, 10.221, 23.557], [4.313, 8.097, 16.618], [2.09, 2.468, 19.49], [8.192, 8.986, 18.103], [2.17, 0.046, 21.738], [0.42, 1.162, 22.031], [2.171, 3.825, 23.134], [8.649, 3.575, 18.025], [5.674, 7.824, 21.542], [9.274, 2.039, 14.261], [5.634, 9.47, 19.432], [7.351, 0.76, 15.91], [0.241, 3.55, 19.515], [5.26, 9.319, 13.821], [2.1, 7.32, 18.992], [5.707, 2.298, 19.282], [1.98, 9.777, 14.081], [3.544, 8.195, 14.894], [9.053, 7.201, 15.304], [6.117, 8.922, 15.863], [3.648, 1.982, 12.576], [1.269, 3.208, 14.075], [5.811, 4.244, 18.622], [6.757, 4.131, 16.306], [1.923, 5.622, 14.759]]}, "run_times": ["melt and quench of 2 cells with the learned potential PET-MAD, 64 runs (160 atoms): 1,968 to 5,215 s each on 4 vCPUs (AMD EPYC, Intel Xeon).", "r²SCAN relaxation, 125 runs (160 atoms): 128 to 1,288 s each on 16 vCPUs (AMD EPYC, Intel Xeon).", "HSE06 single point, 4 runs (160 atoms): 514 to 918 s each on 16 vCPUs (AMD EPYC, Intel Xeon)."]}